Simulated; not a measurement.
{"formula": "SrLaCu3", "space_group": "Cmcm", "property": "electric field gradients and quadrupole couplings", "method": {"name": "r²SCAN", "program": "dft", "known_error": "In our tests on 74 crystals, 83 quadrupole couplings of various elements lay typically 10% from the measured ones, and within 25% four times in five, though small ones can be far off."}, "notes": ["The gradients are for atoms at rest. Vzz is the tensor's principal value of largest size. A coupling is the size of eQVzz/h, for the isotope's tabulated quadrupole moment Q (Stone, IAEA, INDC(NDS)-0833, 2021). A site's number counts its element's sites in the structure's order."], "caution": "Some of these results are doubtful; see the notes after them.", "structure": {"cell": {"a": 4.023, "b": 28.076, "c": 4.288}, "sites": [["Sr", "4c", 0, 0.1948, 0.25], ["La", "4c", 0, 0.935, 0.25], ["Cu", "4c", 0, 0.349, 0.25], ["Cu", "4c", 0, 0.5216, 0.25], ["Cu", "4c", 0, 0.6089, 0.25]], "relaxed_in": "r²SCAN", "starting_structure": "a calculated one from the Alexandria database"}, "values": {"sites": {"Sr": {"Vzz_1e21_V_per_m2": 0.32, "asymmetry": 1.0, "isotope": "87Sr", "quadrupole_coupling_size_MHz": 2.37, "highest_NQR_line_MHz": 0.361}, "La": {"Vzz_1e21_V_per_m2": -2.41, "asymmetry": 0.12, "isotope": "139La", "quadrupole_coupling_size_MHz": 12.0, "highest_NQR_line_MHz": 2.57}, "Cu1": {"Vzz_1e21_V_per_m2": 3.97, "asymmetry": 0.86, "Vzz_axis": "along a", "isotope": "63Cu", "quadrupole_coupling_size_MHz": 21.1, "highest_NQR_line_MHz": 11.8}, "Cu2": {"Vzz_1e21_V_per_m2": 5.45, "asymmetry": 0.16, "Vzz_axis": "along a", "isotope": "63Cu", "quadrupole_coupling_size_MHz": 29.0, "highest_NQR_line_MHz": 14.6}, "Cu3": {"Vzz_1e21_V_per_m2": 5.0, "asymmetry": 0.13, "Vzz_axis": "along a", "isotope": "63Cu", "quadrupole_coupling_size_MHz": 26.6, "highest_NQR_line_MHz": 13.3}}}, "ground_state": {"method": "r²SCAN", "program": "dft", "energy_above_hull_meV_per_atom": 34, "magnetic_order": "none"}, "notes_on_the_results": {"notes": ["By Löwdin's projections, Cu1's d orbitals hold 9.77 electrons, and dxy + dx²−y² − (dxz + dyz)/2 − dz² is 0.00, with z along the axis of Vzz; Cu2's d orbitals hold 9.74 electrons, and dxy + dx²−y² − (dxz + dyz)/2 − dz² is 0.00, with z along the axis of Vzz; Cu3's d orbitals hold 9.75 electrons, and dxy + dx²−y² − (dxz + dyz)/2 − dz² is 0.00, with z along the axis of Vzz. These counts move charge from anions to cations, so they compare only between sites with like neighbours, and to about 0.03 electron. A positive imbalance makes Vzz more positive, but uneven p orbitals, which aren't counted, often outweigh it.", "At Sr and La, a coarser mesh of k-points may change the gradient by up to a quarter, or by 0.04 × 10²¹ V/m² where it is small.", "Where the asymmetry is near 1, Vzz's sign and axis say little."]}, "run_times": {"this_property": ["r²SCAN single point with electric field gradients, 2 runs (10 atoms): 22 s (960 k-points) and 38 s (1,600 k-points) on 16 vCPUs (AMD EPYC).", "r²SCAN single point (10 atoms, 480 k-points): 24 s on 16 vCPUs (AMD EPYC).", "Together these used 22 vCPU-minutes."]}}